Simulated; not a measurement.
{"formula": "Ga8As7P", "space_group": "F-43m", "property": "point defect", "of": {"defect": "interstitial H"}, "method": {"name": "HSE06 supercell at one k-point, with the atoms held where r²SCAN left them after a search in PBEsol, and corrected for its size", "program": "VASP 6.6.1, with our DFT code for the band gap and the permittivities, and pydefect 0.10.1 for the correction", "known_error": "Hydrogen's levels were 0.09 eV from measured ones on average in eight semiconductors."}, "notes": ["Charges from +1 to −1 were calculated, in a supercell of 64 atoms whose images lie 11.3 Å apart. There, at one mean-value k-point, away from Γ, VASP relaxed twelve defect structures with PBEsol, and then, with r²SCAN, the best at each charge that the defect held. A relaxation stops, often at its first step in the second functional, once it is predicted to gain under 4 meV more in the first or 8 meV in the second, and that gain is counted. One that runs out of steps may have up to 50 meV left. The size correction (after Kumagai and Oba) uses a static permittivity of 13.2.", "Only its likeliest places were calculated, so a lower one may have been missed. Only the nearest neighbours are listed, so longer bonds may be left out.", "The remaining notes are on the crystal's structure and ground state.", "The gap in r²SCAN is typically 20 to 30% too narrow, by our tests."], "values": {"host_band_gap_eV": 1.49, "stable_charges": [1, -1], "transition_levels": [{"charges": "+1/-1", "above_valence_band_eV": 1.02, "below_conduction_band_eV": 0.47}]}, "structure": {"cell": {"a": 11.278}, "sites": [["Ga", "16e", 0.1251, 0.1251, 0.1251], ["Ga", "16e", 0.6227, 0.6227, 0.6227], ["As", "4a", 0, 0, 0], ["As", "24g", -0.0001, 0.25, 0.25], ["P", "4b", 0.5, 0.5, 0.5]], "relaxed_in": "r²SCAN", "starting_structure": "an ordered model of a disordered alloy, made by putting other elements into a structure from the Materials Project or the Crystallography Open Database and relaxing it with the learned potential PET-OMat"}, "ground_state": {"method": "r²SCAN", "program": "our DFT code", "energy_above_hull_meV_per_atom": 3, "magnetic_order": "none"}, "notes_on_the_results": {"notes": ["VASP then ran HSE06 on four of the defect's structures and on the perfect cell, with the atoms held. Those are the states that were stable in r²SCAN or might become so, and the hybrid hasn't tested any other charge. The valence-band top is the perfect cell's highest level, moved by r²SCAN's step from its k-point to the true top, and the gap of 1.5 eV is HSE06's by our DFT code.", "As the Fermi level rises through the gap, the defect's charge goes from +1 to −1. (+1/−1) lies 1.02 eV above the valence-band top and 0.47 eV below the conduction-band bottom. It takes more than one electron at once (negative U), and there the charge 0 lies 0.36 eV higher.", "Counting from the valence-band top, the study from r²SCAN's energies, in the same gap, has (+1/−1) at 0.91 eV.", "At a charge of +1, it has 1 P at 1.40 Å. At a charge of −1, it has 1 Ga at 1.63 Å."]}, "run_times": {"this_property": ["Our DFT code, r²SCAN single point (16 atoms, 3×3×3 k-mesh): 8 s on 4 vCPUs (AMD EPYC).", "Our DFT code, HSE06 single point (16 atoms, 4×4×4 k-mesh): 50 s on 16 vCPUs (AMD EPYC).", "Our DFT code, r²SCAN single point with band energies (16 atoms, 4×4×4 k-mesh, bands at 4 k-points): 12 s on 4 vCPUs (AMD EPYC).", "Our DFT code, r²SCAN DFPT Γ-point phonons, permittivity and Born charges with their ground state (16 atoms, 4×4×4 k-mesh, 7×7×7 k-mesh for the density and further k-points of its own for the field's response): 97 s on 16 vCPUs (AMD EPYC).", "pydefect, finite-size charge corrections, 20 runs: 2 to 3 s each on 4 vCPUs, summing to 44 s.", "Its runs, timed or not, include those on the perfect crystal, and the semilocal search for the defect's structures."]}}